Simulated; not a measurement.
{"formula": "RhInSn", "space_group": "I4/mmm", "property": "optical response and colour of a metal", "method": {"name": "r²SCAN", "program": "dft", "known_error": "In our tests on 21 metals, its reflectance near 633 nm missed the measured one by 4 percentage points in the median, but by 19 to 28 in copper, TiN and AuAl₂, and in an earlier test by 38 in VN."}, "notes": ["The spectrum is that of independent particles, without local fields or spin–orbit coupling. The free electrons' damping isn't calculated, but taken as 0.1 eV. The transitions between bands are smeared by 0.1 eV, and their lifetimes, which would smooth peaks and dips, are left out.", "A reflectance is a flat surface's at normal incidence, and the colour is that of its mirror reflection in daylight. They and ε are means over polarisations. The film is free-standing and has that mean ε, and the sunlight is AM1.5G. The sphere is far smaller than the wavelength, and a value for a range is a mean over photon energy.", "The lowest plasmon is taken as the first energy at which ε₁ rises through zero with an ε₂ under 2, or under 5 if that zero is sharp. The strongest peak of energy loss can lie far higher. Over 8 eV ε₁ often grazes zero, so the plasmon can be many eV wide, and another zero could have counted. Its energy hasn't been tested against measurement."], "values": {"unscreened_plasma_energy_of_free_electrons_eV": 5.2, "least_unscreened_plasma_energy_over_polarisations_eV": 4.15, "polarisation_of_plasmon_and_onset": "across c", "lowest_plasmon_eV": 13.11, "interband_onset_eV": null, "reflectance_percent": {"450 nm": 44, "550 nm": 46, "633 nm": 49, "650 nm": 49}, "permittivity_at_633_nm": {"ε1": 0.8, "ε2": 14}, "interband_ε2": {"0.5 eV": 40, "0.75 eV": 15, "1 eV": 19, "1.25 eV": 21, "1.5 eV": 17, "2 eV": 13, "3 eV": 13, "5 eV": 9.6}, "colour_CIELAB": {"L*": 74, "a*": 1, "b*": 3, "C*": 3}, "sunlight_absorbed_by_an_opaque_piece_percent": 44, "daylight_through_a_10_nm_film_percent": 31, "width_of_hyperbolic_range_eV": 0.0, "absorption_of_a_small_sphere_in_water_um2_per_um3": {"400 to 700 nm": 18, "700 to 1350 nm": 7.3}, "mean_interband_ε2_from_800_to_2500_nm": 21}, "structure": {"cell": {"a": 4.459, "c": 12.743}, "sites": [["Rh", "4e", 0, 0, 0.1238], ["In", "4c", 0, 0.5, 0], ["Sn", "4d", 0, 0.5, 0.25]], "relaxed_in": "r²SCAN", "starting_structure": "a calculated one, made by putting other elements into a structure from the Materials Project or the Crystallography Open Database and relaxing it with the learned potential PET-OMat"}, "ground_state": {"method": "r²SCAN", "program": "dft", "energy_above_hull_meV_per_atom": 48, "magnetic_order": "none"}, "notes_on_the_results": {"notes": ["The free electrons' plasma energy is 5.20 eV (5.6 across c and 4.1 along c). The plasmon is given for light polarised across c, where the crystal conducts best. That polarisation's ε₁ first rises through zero at 2.22 eV, but with an ε₂ of 11 that is too damped to count as a plasmon. The lowest zero that is sharp, or has little loss, is the plasmon at 13.11 eV.", "Up to 8 eV, the mean ε₂ of the transitions between bands has local peaks of 21 at 1.3 eV and 13 at 4.1 eV. For light polarised across c, the ε₂ of the transitions between bands is already over 1 at 0.3 eV, the lowest energy that is looked at, so no onset is given. A clear window, in which it stays under 1 just above the plasmon, is looked for only where the plasmon lies under 5 eV.", "At 633 nm, by axis, ε is −2.4 + 12i across c and 7.2 + 17i along c. Depending on the polarisation, it reflects 50% across c and 46% along c, a contrast of 4 points.", "The absorption of a small sphere of it in water has no strong, clear peak between 0.5 and 5 eV, but rises to 55 μm² per μm³ by 5 eV. The sphere's plasmon needs ε₁ near −3.5 and a small ε₂.", "From 2.77 eV to 3.64 eV, ε₁ is negative for one polarisation and positive for another, and that is the widest of several such stretches. But to count as hyperbolic it has to be larger in size than ε₂ in both, and no such range is 0.05 eV wide. Within that stretch it comes nearest at 3.34 eV, where ε is 1.7 + 9.9i across c and −2.0 + 12i along c."]}, "run_times": {"this_property": ["r²SCAN single point with independent-particle optics (6 atoms, 512 k-points, 93 bands, k·p interpolation between the k-points): 47 s on 4 vCPUs (AMD EPYC)."]}}